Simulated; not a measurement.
{"formula": "Tl3CeBi2S6", "space_group": "C2/m", "property": "magnetic ground state among collinear orders", "method": {"name": "r²SCAN+rVV10", "program": "dft", "known_error": "On compounds of Ce, Yb and the actinides in our tests, it told rightly whether a magnet has a net moment or is an antiferromagnet in 29 of 41, and gave moments to 30 of 43 that have no magnetic order. Its competing phases and elements may have used any of our builds. Put on one zero, their energies agreed within 0.13 meV per atom in nine of ten, but about one magnetic run in fifty ended in another state."}, "notes": ["The moments are spins alone, and a site's is that within a sphere whose radius is about 0.4 of its atom's shortest bond.", "The values with spin–orbit coupling rest on a further run, with no atom moved and the spins started along c. All the others leave it out. A small change in Ce's spin doesn't show that the coupling matters little.", "r²SCAN leaves the 4f electron of trivalent Ce at the Fermi level, which can make an insulator a metal. A partly filled 4f shell has several states in r²SCAN, and a calculation can end in one that is up to 0.1 eV per atom above the lowest.", "Beside the open 4f shell of trivalent Ce, Eu or Yb, the gap in r²SCAN+rVV10 usually opens at the 4f levels, and was 4 to 8 times too narrow in our tests on five oxides.", "With spin–orbit coupling a gap in r²SCAN+rVV10 is usually too narrow, so it needn't be nearer the real one than the gap without.", "The moment on Ce is the spin alone, without the orbital moment, which opposes the spin and is usually larger."], "caution": "Some of these results are doubtful; see the notes after them.", "values": {"magnetic_order": "ferromagnetic", "kind_of_order_is_decided_in_this_method": false, "net_moment_μB_per_formula_unit": 1.0, "magnetisation_T": 0.036, "site_moments_μB": {"Ce": 1.0}, "with_spin_orbit": {"sizes_of_spin_moments_μB": {"Ce": 0.94}, "net_spin_moment_μB_per_formula_unit": 0.93}, "without_it_on_the_same_k_points": {"sizes_of_spin_moments_μB": {"Ce": 0.99}, "net_spin_moment_μB_per_formula_unit": 1.0}, "list_of_orders": [{"order": "spins opposed in none of the Ce–Ce pairs at 7.15 Å and all at 7.74 Å", "energy_meV_per_magnetic_atom": -0.2}, {"order": "spins opposed in 2/3 of the Ce–Ce pairs at 7.15 Å and none at 7.74 Å", "energy_meV_per_magnetic_atom": 0.0}, {"order": "parallel spins", "energy_meV_per_magnetic_atom": 0}, {"order": "spins opposed in 2/3 of the Ce–Ce pairs at 7.15 Å and all at 7.74 Å", "energy_meV_per_magnetic_atom": 0.0}]}, "structure": {"cell": {"a": 7.154, "b": 12.386, "c": 7.745, "beta": 107.92}, "sites": [["Tl", "2a", 0, 0, 0], ["Tl", "4g", 0, 0.3339, 0], ["Ce", "2d", 0, 0.5, 0.5], ["Bi", "4h", 0, 0.1664, 0.5], ["S", "4i", 0.2334, 0, 0.7086], ["S", "8j", 0.2384, 0.3322, 0.711]], "relaxed_in": "r²SCAN+rVV10", "starting_structure": "a calculated one from the Alexandria database"}, "ground_state": {"method": "r²SCAN+rVV10", "program": "dft", "energy_above_hull_meV_per_atom": 0}, "notes_on_the_results": {"notes": ["By their coarse meshes of k-points, the list's energies can be several meV off.", "The magnetic order is undecided, since the lowest states are too close to rank with confidence. One of them has opposed spins and no net moment, and the values are for another. The spins lie 7.2 Å or more apart and hardly couple, so they would be paramagnetic at all but the lowest temperatures.", "This is the lowest state found from seven collinear starts. The list's distances and energies, per Ce, are from rougher runs with fewer k-points, on the structure relaxed from parallel spins. With the two compared states relaxed and with the full k-points, none of them lies lower. The list leaves out the state without moments, which lies at +584."]}}